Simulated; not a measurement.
{"formula": "HfW2O8", "space_group": "P2_13", "property": "point defect", "of": {"defect": "interstitial O"}, "method": {"name": "HSE06 supercell at one k-point, with the atoms held where r²SCAN left them after a search in PBEsol, and corrected for its size", "program": "VASP 6.6.1, with our DFT code for the band gap and the permittivities, and pydefect 0.10.1 for the correction"}, "notes": ["Each charge's spin was chosen at a k-point that splits degenerate levels, and in PBEsol unless another came close there, so a higher one may be the true one. Only its likeliest places were calculated, so a lower one may have been missed. Only the nearest neighbours are listed, so longer bonds may be left out.", "In such a compound of W, HSE06's gap may be too wide as well as too narrow, and the levels' depths err with it.", "The remaining notes are on the crystal's structure and ground state.", "In a wide-gap oxide of Ti, V, Nb, Ta, Mo or W, the gap in r²SCAN is typically 0 to 15% below the measured edge of absorption, by our tests."], "caution": "Some of these results are doubtful; see the notes after them.", "structure": {"cell": {"a": 9.171}, "sites": [["Hf", "4a", 0.2515, 0.2515, 0.2515], ["W", "4a", 0.5913, 0.5913, 0.5913], ["W", "4a", 0.8509, 0.8509, 0.8509], ["O", "4a", 0.4834, 0.4834, 0.4834], ["O", "4a", 0.7418, 0.7418, 0.7418], ["O", "12b", 0.038, 0.8069, 0.8178], ["O", "12b", 0.0446, 0.3028, 0.188]], "relaxed_in": "r²SCAN", "starting_structure": "a calculated one from the Materials Project"}, "values": {"host_band_gap_eV": 5.44, "stable_charges": [2, 1, 0, -2], "transition_levels": [{"charges": "+2/+1", "above_valence_band_eV": 1.8, "below_conduction_band_eV": 3.64}, {"charges": "+1/0", "above_valence_band_eV": 2.11, "below_conduction_band_eV": 3.32}, {"charges": "0/-2", "above_valence_band_eV": 2.95, "below_conduction_band_eV": 2.49}]}, "ground_state": {"method": "r²SCAN", "program": "our DFT code", "energy_above_hull_meV_per_atom": 40, "magnetic_order": "none"}, "notes_on_the_results": {"notes": ["Charges from +2 to −2 were calculated, in a supercell of 88 atoms whose images lie 13.0 Å apart. There, at one mean-value k-point, away from Γ, VASP relaxed 18 defect structures with PBEsol, and then, with r²SCAN, the best at each charge that the defect held. A relaxation stops, often at its first step in the second functional, once it is predicted to gain under 4 meV more in the first or 8 meV in the second, and that gain is counted. One that runs out of steps may have up to 50 meV left. The size correction (after Kumagai and Oba) uses a static permittivity of 10.3.", "VASP then ran HSE06 on five of the defect's structures and on the perfect cell, with the atoms held. Those are the states that were stable in r²SCAN or might become so, and the hybrid hasn't tested any other charge. The valence-band top is the perfect cell's highest level, moved by r²SCAN's step from its k-point to the true top, and the gap of 5.4 eV is HSE06's by our DFT code. These values leave out spin–orbit coupling, which narrows the ground state's gap by 0.07 eV.", "As the Fermi level rises through the gap, the defect's charge goes from +2 to +1, then 0, then −2. (+2/+1) lies 1.80 eV above the valence-band top and 3.64 eV below the conduction-band bottom. (+1/0) lies 2.11 eV above the valence-band top and 3.32 eV below the conduction-band bottom. (0/−2) lies 2.95 eV above the valence-band top and 2.49 eV below the conduction-band bottom. It takes more than one electron at once (negative U), and there the charge −1 lies 0.50 eV higher.", "Counting from the valence-band top, the study from r²SCAN's energies, in the same gap, has (+2/+1) at 1.67 eV; (+1/0) at 2.01 eV; (0/−2) at 2.76 eV.", "At a charge of −2, it has 2 W at 1.86 to 2.02 Å, and one O atom has moved 1.4 Å away from it. At a charge of 0, it has 1 O at 1.50 Å. At a charge of +1, with one unpaired electron and 94% of the atoms' spin on two O, it has 1 O at 1.35 Å. At a charge of +2, with two unpaired electrons and 94% of the atoms' spin on two O, it has 1 O at 1.23 Å, and one W atom has moved 0.7 Å away from it.", "At a charge of +2, HSE06 leaves a force of 2.0 eV/Å, net of any in the perfect cell, on an atom, so that state might gain up to some tenths of an eV by relaxing."], "on_the_method": {"known_error": "This sort of defect wasn't checked systematically, but donors' levels deeper than 0.1 eV were 0.3 eV from measured ones on average, and anion vacancies' 0.5 eV."}}, "run_times": {"this_property": ["Our DFT code, HSE06 single point with band energies (44 atoms, 2×2×2 k-mesh, bands at 1 k-point): 3.5 min on 16 vCPUs (AMD EPYC).", "Our DFT code, r²SCAN single point with band energies (44 atoms, 32 k-points, bands at 4 k-points): 16 s on 16 vCPUs (AMD EPYC).", "Our DFT code, r²SCAN DFPT Γ-point phonons, permittivity and Born charges with their ground state (44 atoms, 3×3×3 k-mesh, further k-points of its own for the field's response): 4.9 min on 16 vCPUs (AMD EPYC).", "pydefect, finite-size charge corrections, 21 runs: 2 to 3 s each on 4 vCPUs, summing to 46 s.", "Its runs, timed or not, include those on the perfect crystal, and the semilocal search for the defect's structures."]}}